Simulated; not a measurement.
{"formula": "Fe4Ni15Si", "space_group": "P4/mmm", "property": "Bader charges", "method": {"name": "r²SCAN, with Bader's analysis of the density", "program": "our DFT code", "known_error": "In our tests on over 100 crystals, our DFT code's and VASP's mean charges of an element differed by 0.01 e in the median, and by about 0.3 e at most, in perchlorates, where our DFT code's match a calculation with all the electrons."}, "notes": ["A Bader charge is not an oxidation state: in a salt it's usually smaller, and in an alloy it also counts how the atoms share the space.", "Our own script averages the atoms' charges, and gives any maximum of the density on a bond between two like atoms of a non-metal or metalloid to those atoms.", "Electrons between the atoms, as in an electride, count as an atom's unless the density has a maximum there.", "The remaining notes are on the crystal's structure and ground state.", "r²SCAN puts the magnetic metals Cr, Fe and Co too low in energy beside many of their compounds, so one that has been made can seem unstable, most of all where that element is among its competing phases.", "r²SCAN can give a metal moments that are too large, or that the real one lacks, and can choose the wrong order."], "caution": "The crystal's structure or ground state is in some doubt; see the notes after the results.", "values": {"mean_charges_e": {"Fe": 0.53, "Ni": -0.17, "Si": 0.39}, "mean_basin_volumes_Å3": {"Fe": 10.1, "Ni": 10.9, "Si": 11.0}}, "structure": {"cell": {"a": 3.509, "c": 17.495}, "sites": [["Fe", "2g", 0, 0, 0.1986], ["Fe", "2g", 0, 0, 0.3993], ["Ni", "1c", 0.5, 0.5, 0], ["Ni", "2e", 0, 0.5, 0.5], ["Ni", "2h", 0.5, 0.5, 0.1981], ["Ni", "2h", 0.5, 0.5, 0.3994], ["Ni", "4i", 0, 0.5, 0.0978], ["Ni", "4i", 0, 0.5, 0.2988], ["Si", "1a", 0, 0, 0]], "relaxed_in": "r²SCAN", "starting_structure": "a calculated one from the Alexandria database"}, "ground_state": {"method": "r²SCAN", "program": "our DFT code", "energy_above_hull_meV_per_atom": 9, "magnetic_order": "ferromagnetic", "kind_of_order_is_decided_in_this_method": false}, "notes_on_the_results": {"notes": ["The remaining notes are on the crystal's structure and ground state.", "The magnetic order is undecided, since the lowest states are too close to rank with confidence."]}, "run_times": {"this_property": ["Our DFT code, r²SCAN single point with Bader charges (20 atoms, 968 k-points, spin-polarised): 3.1 min on 16 vCPUs (Intel Xeon)."]}}